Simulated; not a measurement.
{"formula": "Ba2ZnAs2", "space_group": "Ibam", "property": "Seebeck coefficient against doping and temperature", "of": {"carriers": "electrons"}, "method": {"name": "Boltzmann equation at a constant relaxation time, on HSE06's bands with spin–orbit coupling, as our own script fitted them to its levels and r²SCAN's", "program": "The DFT code and BoltzTraP2 26.3.1", "known_error": "In our tests on 16 doped crystals with gaps under 1 eV in r²SCAN, it missed 66 measured coefficients by 20 μV/K in the median, and nine in ten by under 70."}, "notes": ["BoltzTraP2 interpolated the bands from 315 k-points that symmetry leaves distinct, and misses further points near the edges by about 1 meV.", "Each mass is that of one parabolic band with as many electrons and the same conductivity or Seebeck coefficient. Those are of the electrons alone, and count the undoped crystal's own among them.", "The values without an axis are for grains of all orientations side by side.", "While one sign of carrier conducts, the coefficient depends on how the relaxation time changes with energy, and not on its length. The second set of values has scattering in proportion to the density of states, which in doped crystals missed measurements by more, nearly always falling short, and sometimes had the wrong sign.", "Doping only moves the Fermi level in the static crystal's bands, which is crude at 10²¹ per cm³. Phonon drag and polarons are left out, and whether the crystal can be so doped or so heated isn't calculated."], "caution": "Some of these results are doubtful; see the notes after them.", "structure": {"cell": {"a": 6.873, "b": 13.428, "c": 6.545}, "sites": [["Ba", "8j", 0.1959, 0.3609, 0], ["Zn", "4a", 0, 0, 0.25], ["As", "8j", 0.2012, 0.1074, 0]], "relaxed_in": "r²SCAN+rVV10", "starting_structure": "a measured one from the Crystallography Open Database"}, "values": {"net_doping_per_cm3": [1e+18, 1e+19, 1e+20, 1e+21], "seebeck_coefficient_microvolt_per_K": {"300 K": [-424, -232, -93, -52], "600 K": [-548, -354, -190, -98], "900 K": [-605, -447, -266, -133]}, "seebeck_coefficient_with_scattering_by_density_of_states_microvolt_per_K": {"300 K": [-365, -177, -24, -15], "600 K": [-456, -260, -84, -31], "900 K": [-514, -326, -143, -52]}, "seebeck_coefficient_by_axis_microvolt_per_K": {"a": {"300 K": [-425, -234, -105, -68], "600 K": [-575, -382, -223, -124], "900 K": [-652, -491, -310, -162]}, "b": {"300 K": [-435, -245, -119, -47], "600 K": [-581, -386, -218, -87], "900 K": [-653, -467, -280, -119]}, "c": {"300 K": [-417, -225, -71, -48], "600 K": [-516, -320, -148, -92], "900 K": [-535, -404, -225, -129]}}, "conductivity_over_relaxation_time_1e18_per_ohm_m_s": {"300 K": [0.053, 0.53, 4.6, 32], "600 K": [0.046, 0.45, 4.1, 31], "900 K": [0.041, 0.39, 3.7, 31]}, "conductivity_over_relaxation_time_by_axis_1e18_per_ohm_m_s": {"a": {"300 K": [0.024, 0.24, 2.2, 23], "600 K": [0.023, 0.22, 2.2, 24], "900 K": [0.024, 0.23, 2.3, 25]}, "b": {"300 K": [0.047, 0.47, 4.8, 49], "600 K": [0.048, 0.48, 4.9, 45], "900 K": [0.048, 0.47, 4.7, 42]}, "c": {"300 K": [0.089, 0.87, 6.8, 23], "600 K": [0.066, 0.64, 5.2, 24], "900 K": [0.05, 0.46, 4.0, 25]}}, "undoped_seebeck_coefficient_microvolt_per_K": {"600 K": -4, "900 K": 11}, "undoped_seebeck_coefficient_with_scattering_by_density_of_states_microvolt_per_K": {"600 K": -732, "900 K": -426}, "undoped_seebeck_coefficient_by_axis_microvolt_per_K": {"a": {"600 K": -72, "900 K": -56}, "b": {"600 K": -613, "900 K": -521}, "c": {"600 K": 254, "900 K": 274}}, "undoped_conductivity_over_relaxation_time_1e18_per_ohm_m_s": {"600 K": 0.00017, "900 K": 0.012}, "undoped_conductivity_over_relaxation_time_by_axis_1e18_per_ohm_m_s": {"a": {"600 K": 7.8e-05, "900 K": 0.0066}, "b": {"600 K": 0.00012, "900 K": 0.0091}, "c": {"600 K": 0.00031, "900 K": 0.02}}, "undoped_carriers_of_each_sign_per_cm3": {"600 K": 2000000000000000.0, "900 K": 1.6e+17}, "fermi_level_above_the_conduction_band_bottom_eV": {"300 K": [-0.06, 0.0, 0.12, 0.32], "600 K": [-0.19, -0.07, 0.08, 0.31], "900 K": [-0.35, -0.17, 0.02, 0.28]}, "conductivity_mass_in_electron_masses": {"300 K": [0.53, 0.54, 0.61, 0.89], "600 K": [0.62, 0.63, 0.69, 0.9], "900 K": [0.73, 0.73, 0.77, 0.92]}, "seebeck_mass_in_electron_masses": {"300 K": [0.58, 0.59, 0.71, 1.8], "600 K": [0.77, 0.78, 0.94, 1.8], "900 K": [1.1, 1.1, 1.2, 1.7]}, "highest_power_factor_over_relaxation_time_1e10_W_per_m_K2_s": {"300 K": 8.7, "600 K": 30, "900 K": 54}, "doping_at_that_power_factor_per_cm3": {"300 K": 1e+21, "600 K": 1e+21, "900 K": 1e+21}, "seebeck_coefficient_at_that_power_factor_microvolt_per_K": {"300 K": -52, "600 K": -98, "900 K": -133}, "with_a_coefficient_of_at_least_100_microvolt_per_K": {"highest_power_factor_over_relaxation_time_1e10_W_per_m_K2_s": {"300 K": 3.8, "600 K": 30}, "doping_at_that_power_factor_per_cm3": {"300 K": 8e+19, "600 K": 9e+20}, "seebeck_coefficient_at_that_power_factor_microvolt_per_K": {"300 K": -101, "600 K": -100}}, "gap_of_these_bands_eV": 1.11}, "ground_state": {"method": "r²SCAN+rVV10", "program": "dft", "energy_above_hull_meV_per_atom": 0, "magnetic_order": "none"}, "notes_on_the_results": {"notes": ["The bands are r²SCAN's, corrected by a fit to HSE06's own levels at 36 k-points. Near the edges the fit misses a point that is left out of it by about 2 meV, on average.", "The bands have a gap of 1.11 eV, against a gap of 0.86 eV in r²SCAN with spin–orbit coupling.", "Within 0.3 eV of their bottom, the conduction bands have minima at the zone-boundary point k = (0, 1, 0) (one valley) and at the zone-boundary point k = (0, 1, 0) (one valley, 0.15 eV higher). Here k is in the reciprocal axes of the conventional cell. Valleys with a barrier of under 15 meV between them count as one.", "The undoped crystal's own electrons and holes change the coefficient by 10 μV/K or more up to 10¹⁸ per cm³ at 900 K, and the second set's often at heavier doping and lower temperature too. Those values hang on the gap, and on giving electrons and holes the same relaxation time.", "The undoped values hang on the gap, and the coefficient above all on the assumption that electrons and holes have the same relaxation time. At 900 K the two sets disagree even in its sign, so the bands alone don't settle it. At 600 K they hold only for a perfect crystal, since a real one's defects can outnumber so few carriers. At 600 K the coefficient can be tens of μV/K off, since the sums count no state over 18 kT from the Fermi level. At 300 K the gap is too wide for the sums to give them.", "The highest power factor is sought among the dopings of 10¹⁷ to 10²¹ per cm³ that give the coefficient the carriers' own sign, and leave the Fermi level within 0.5 eV of the gap. At 300, 600 and 900 K it is still rising at one of those limits. At 300 and 600 K its coefficient is under 100 μV/K in size, so the carriers' own conduction of heat would leave a poor thermoelectric.", "The remaining notes are on the crystal's structure and ground state.", "Learned potentials relaxed some other structures of this formula and put them higher, and DFT didn't calculate them, so one may still be lower.", "At its size, the gap in r²SCAN+rVV10 is typically 20 to 40% too narrow, by our tests, and can be under half the real one."]}, "run_times": {"this_property": ["r²SCAN single point, 2 runs (10 atoms): 10 s (32 k-points) and 14 s (128 k-points) on 4 vCPUs (AMD EPYC).", "r²SCAN single point with band energies (10 atoms, 75 k-points, bands at 97 k-points): 16 s on 16 vCPUs (AMD EPYC).", "r²SCAN single point with band energies (10 atoms, 75 k-points, bands at 30 k-points): 16 s on 4 vCPUs (AMD EPYC).", "r²SCAN+SOC single point with band energies, 8 runs (10 atoms, 72 k-points): from 13 s (bands at 6 k-points) to 48 s (bands at 94 k-points) on 16 vCPUs (AMD EPYC), summing to 3.5 min.", "Gaussian-process model of a hybrid's correction to the bands, 3 runs: 1 to 2 s each on 4 vCPUs (AMD EPYC), summing to 5 s.", "HSE06+SOC single point with band energies, 2 runs (10 atoms, 16 k-points, light settings): 2.4 min (bands at 12 k-points) and 3.5 min (bands at 18 k-points) on 16 vCPUs (AMD EPYC).", "BoltzTraP2, band interpolation and Boltzmann transport (10 atoms, 9 bands, 315 irreducible k-points): 10 s on 4 vCPUs (AMD EPYC).", "BoltzTraP2, band interpolation and search for valleys (10 atoms, 9 bands, 315 irreducible k-points): 7 s on 4 vCPUs (AMD EPYC).", "Together these used 2.6 vCPU-hours."]}}